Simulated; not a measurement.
{"formula": "Ca2Pt3Ga4Ge", "space_group": "P-4m2", "property": "orbital make-up of the electronic states", "method": {"name": "r²SCAN, with Löwdin's projections of the states", "program": "our DFT code", "known_error": "In our tests on 61 crystals, our DFT code and VASP agreed within 0.05 eV on a centre and 1 point on a share nine times in ten, but another choice of orbitals often changes a share by 10 to 60% of itself, and typically moves a centre by 0.1 eV, or by 0.3 for an early metal's d and 0.7 for a metal's p."}, "notes": ["Our DFT code projects the states on free atoms' orbitals, made orthogonal by Löwdin's method, and our own script averages over energy, so counts and shares are approximate.", "A shell's centre is the mean energy of the middle 80% of its filled states, over all its element's atoms, and its marks are the means around their 10% and 90% points. Its count includes its share of the bonds, so a formally empty shell has one too.", "Energies are from the Fermi level, and states are counted down to −12 eV, or −17 for Ga 4s, Ga 4p, Ge 4s and Ge 4p. A shell may have gaps between its marks, so its centre is a mean and needn't be a level. Weight in a distant band can pull a mark far out, and the centre too.", "Densities of states are of both spins, and are converged to about 5%, except beside narrow peaks and in dips. Those at the Fermi level are averaged over about 0.1 eV, so beside a steep edge they take in its tail.", "The rest of the states lies in shells that aren't named, such as most elements' outer s, or in no orbital, as between the atoms. Most metals' empty p shells aren't projected on, so their neighbours' counts and shares take in part of that weight.", "The empty d shell of Ca is projected on for the shares, and not for the counts.", "The d shell of Ca is wide enough to take in part of the neighbours' states, so its weight at the Fermi level can be too high.", "These states are calculated without spin–orbit coupling, which would split Pt 5d."], "structure": {"cell": {"a": 4.213, "c": 10.695}, "sites": [["Ca", "2g", 0, 0.5, 0.2504], ["Pt", "1a", 0, 0, 0], ["Pt", "2g", 0, 0.5, 0.6307], ["Ga", "1c", 0.5, 0.5, 0.5], ["Ga", "1d", 0, 0, 0.5], ["Ga", "2g", 0, 0.5, 0.8612], ["Ge", "1b", 0.5, 0.5, 0]], "relaxed_in": "r²SCAN", "starting_structure": "a calculated one from the Alexandria database"}, "values": {"filled_shells": {"Pt 5d": {"electrons_per_atom": 9.1, "centre_eV": -3.61, "lower_mark_eV": -5.2, "upper_mark_eV": -2.0}, "Ga 4s": {"electrons_per_atom": 1.2, "centre_eV": -6.81, "lower_mark_eV": -9.9, "upper_mark_eV": -1.5}, "Ga 4p": {"electrons_per_atom": 2.3, "centre_eV": -3.62, "lower_mark_eV": -8.0, "upper_mark_eV": -0.5}, "Ge 4s": {"electrons_per_atom": 1.4, "centre_eV": -8.6, "lower_mark_eV": -11.2, "upper_mark_eV": -1.9}, "Ge 4p": {"electrons_per_atom": 2.9, "centre_eV": -3.9, "lower_mark_eV": -7.9, "upper_mark_eV": -0.9}}, "states_at_the_fermi_level_per_eV_per_atom": 0.43, "mean_states_per_eV_per_atom_in_ranges_from_the_fermi_level": {"−1.5 to 0 eV": 0.39, "−0.3 to 0 eV": 0.41, "0 to 0.3 eV": 0.43, "0 to 1.5 eV": 0.37}, "shares_at_the_fermi_level_percent": {"Ga 4p": 41, "Pt 5d": 19, "Ca 3d": 17, "Ge 4p": 6, "Ga 4s": 6, "Ge 4s": 2, "the rest": 9}, "states_at_the_fermi_level_per_eV_per_atom_of_its_element": {"Ca 3d": 0.36, "Pt 5d": 0.28, "Ga 4s": 0.062, "Ga 4p": 0.44, "Ge 4s": 0.079, "Ge 4p": 0.26}}, "ground_state": {"method": "r²SCAN", "program": "our DFT code", "energy_above_hull_meV_per_atom": 50, "magnetic_order": "none"}, "notes_on_the_results": {"notes": ["Within 1.5 eV of the Fermi level the density of states, per eV and atom and averaged over about 0.1 eV, is highest (0.48) at −1.45 eV. Within 1.5 eV of the Fermi level it is lowest (0.26) at the upper end of that range."]}, "run_times": {"this_property": ["Our DFT code, r²SCAN single point with density of states, 2 runs (10 atoms, 324 k-points, 1,536-point k-mesh for the density of states): 22 to 28 s each on 16 vCPUs (AMD EPYC).", "Of these, the runs added for the analysis of the shells (methods run: r²SCAN) used 5.9 vCPU-minutes.", "Of these, the runs added for the analysis of the Fermi level (methods run: r²SCAN) used 7.5 vCPU-minutes.", "A calculation may also rest on runs that weren't added for it."]}}